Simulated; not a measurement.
{"formula": "Li6AgU2N6", "space_group": "P-31c", "property": "relaxed structure and formation energy", "method": {"name": "r²SCAN", "program": "dft", "known_error": "On compounds of Pa to Cm in our tests, with or without rVV10, it missed over 50 measured formation enthalpies by 0.07 to 0.08 eV per atom and 147 volumes by 2.2% on average. Its competing phases and elements may have used any of our builds. Put on one zero, their energies agreed within 0.13 meV per atom in nine of ten, but about one magnetic run in fifty ended in another state."}, "notes": ["A learned potential took the relaxation's first steps, and DFT finished it. No distortion of lower symmetry was looked for, except any that an order of spins or orbitals brings, so the crystal may be unstable against one.", "In our tests the cohesive energies of 22 transition metals missed by 0.4 eV per atom on average, and a compound carries its elements' errors in proportion.", "In our tests the cohesive energies of Th to Cm missed by up to 1 eV per atom.", "A label such as U1 counts that element's sites, in the structure's order.", "The formation energy is relative to bcc Li, fcc Ag, α-U and N₂ molecules.", "A partly filled 5f shell has several states in r²SCAN, and a calculation can end in one that is up to 0.1 eV per atom above the lowest, with another gap and another ranking of the magnetic orders. An order of the 5f electrons can distort a crystal far more here than it really does: in our tests it strained a cubic one by 3.5%. In our tests against measurement, r²SCAN bound U₂N₃ too strongly, by 0.12 to 0.15 eV per atom, though it had UN's formation energy right.", "The moments on uranium are the spins alone, without the orbital moment, which opposes the spin and is usually as large or larger. The real moments on uranium, and their order, may be quite different, or they may vanish.", "Uranium has no stable isotope, so this crystal is radioactive.", "r²SCAN can choose the wrong magnetic order, or give one to a crystal that really has none."], "values": {"formation_energy_eV_per_atom": -0.905, "cohesive_energy_eV_per_atom": 4.37, "band_gap_eV": 0.52, "gap_is_direct": false, "least_direct_gap_eV": 0.58, "density_g_per_cm3": 7.03, "volume_Å3_per_atom": 11.17, "magnetic_order": "antiferromagnetic", "kind_of_order_is_decided_in_this_method": true, "net_moment_μB_per_formula_unit": 0.0, "dimensions_of_bonding": 3, "is_polar": false, "nearest_neighbours_Å": {"Li–N": 1.99, "U–N": 2.23, "Ag–N": 2.56}, "neighbours": {"Li": "4 N at 1.99 to 2.31 Å, 3 Li (2 at 2.29 and 1 at 2.44 Å) and 1 Ag at 2.85 Å", "Ag": "6 N at 2.56 Å, 6 Li at 2.85 Å and 6 U at 3.44 Å [AgN₆ octahedron, angles 81 to 98°]", "U1": "6 N at 2.23 Å, 6 Li at 2.90 Å, 3 Ag at 3.44 Å and 3 U at 3.44 Å [UN₆ octahedron, angles 82 to 96°]", "U2": "6 N at 2.28 Å, 6 Li at 2.93 Å, 3 U at 3.44 Å and 3 Ag at 3.44 Å [UN₆ octahedron, angles 79 to 96°]", "N": "4 Li at 1.99 to 2.31 Å, 2 U at 2.23 and 2.28 Å and 1 Ag at 2.56 Å"}}, "structure": {"cell": {"a": 5.962, "c": 10.883}, "sites": [["Li", "12i", 0.0043, 0.3256, 0.0569], ["Ag", "2a", 0, 0, 0.25], ["U", "2c", "1/3", "2/3", 0.25], ["U", "2d", "2/3", "1/3", 0.25], ["N", "12i", 0.0069, 0.3777, 0.3647]], "relaxed_in": "r²SCAN", "before_relaxation": {"source": "a calculated one, made by putting other elements into a structure from the Materials Project or the Crystallography Open Database and relaxing it with the learned potential PET-OMat", "space_group": "P-31m", "cell": {"a": 5.988, "c": 5.46}, "sites": [["Li", "6k", 0.3216, 0, 0.3832], ["Ag", "1a", 0, 0, 0], ["U", "2c", "1/3", "2/3", 0], ["N", "6k", 0.3754, 0, 0.7715]]}}, "notes_on_the_results": {"notes": ["The crystal's structure is within 0.1 Å of space group P-31m.", "The crystal's relaxation began in space group P-31m with 15 atoms in the primitive cell, and didn't keep that symmetry.", "Through its 4 N, Li shares edges with 3 Li, 1 Ag and 2 U, and corners with 6 Li (Li–N–Li 95 to 110°), 2 Ag and 4 U. Through its 6 N, Ag shares edges with 6 Li and 6 U, and corners with 12 Li. Through its 6 N, each U shares edges with 6 Li, 3 Ag and 3 U, and corners with 12 Li.", "No energy above the hull was calculated in this method.", "Its gap is called direct or indirect in the zone of the magnetic cell, which is twice as large as the crystal's primitive cell and folds its bands. r²SCAN puts the filled 5f levels of uranium too high and the empty ones too low, so the real gap may be much wider than r²SCAN's. Spin–orbit coupling, which is left out, splits the 5f bands of uranium, and may change the band gap markedly.", "The f electrons can settle in several states here, and a plain start needn't reach the lowest. So after a first relaxation and search of the magnetic orders, the DFT code searched for it, on coarse settings and with no symmetry imposed. The r²SCAN structure and order were then found again, starting from that search's orbitals. A lower state may still exist, as in a larger cell. Each search of the orbitals was also tried with a negligible U, of 10⁻⁶ eV, which can change where it ends. The crystal isn't compared with competing phases, since their orbitals weren't searched in that way. The ground state wasn't run with spin–orbit coupling, since such a run can't be started from chosen orbitals here."]}, "run_times": {"relaxation_and_ground_state": ["The learned potential PET-OMat, first guess at the structure, which DFT may not use (15 atoms): 12 s on 4 vCPUs (Intel Xeon).", "r²SCAN single point, 10 runs: from 13 s (15 atoms, 252 k-points, light settings) to 49 s (15 atoms, 81 k-points, spin-polarised, light settings) on 4 vCPUs (Intel Xeon), summing to 4.4 min.", "r²SCAN single point, 13 runs (spin-polarised): from 4 s (15 atoms, 288 k-points, light settings) to 89 s (60 atoms, 72 k-points, light settings) on 16 vCPUs, summing to 6.2 min.", "r²SCAN relaxation (15 atoms, 7×7×7 k-mesh, spin-polarised, 7 steps): 33 s on 16 vCPUs (AMD EPYC).", "r²SCAN relaxation (30 atoms, 75 k-points, spin-polarised, 10 steps): 13 min on 4 vCPUs (Intel Xeon).", "r²SCAN search for the lowest filling of the orbitals, 2 runs (30 atoms, 12 k-points, spin-polarised, light settings): 78 s to 2.2 min each on 8 vCPUs (Intel Xeon).", "r²SCAN search for the lowest filling of the orbitals, 4 runs (spin-polarised, light settings): from 3.6 min (30 atoms, 12 k-points) to 9.6 min (60 atoms, 4 k-points) on 4 vCPUs (Intel Xeon), summing to 27 min.", "r²SCAN single point (30 atoms, 75 k-points, spin-polarised): 7.2 min on 8 vCPUs (Intel Xeon).", "r²SCAN single point, 13 runs: from 55 s (30 atoms, 48 k-points, spin-polarised) to 6.3 min (60 atoms, 36 k-points, spin-polarised) on 4 vCPUs (Intel Xeon), summing to 40 min.", "r²SCAN single point, 2 runs (60 atoms, spin-polarised): 5.0 min (96 k-points) and 5.7 min (48 k-points, light settings) on 16 vCPUs (Intel Xeon).", "r²SCAN single point with band energies, 3 runs (60 atoms, 96 k-points, spin-polarised): from 5.8 min (bands at 26 k-points) to 14 min (bands at 88 k-points) on 16 vCPUs (Intel Xeon), summing to 25 min.", "Together these used 19 vCPU-hours."]}}